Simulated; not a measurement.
{"formula": "Cs2LiRhBr6", "space_group": "P-3m1", "property": "effective masses", "method": {"name": "r²SCAN+rVV10 without spin–orbit coupling or phonons, as the bare bands' conductivity masses, averaged over each edge's carriers at 300 K", "program": "The DFT code and BoltzTraP2 26.3.1"}, "notes": ["A carrier's mass is the harmonic mean over directions.", "The distance to the next band is the least at one k-point, among the states within 0.1 eV of the edge.", "The remaining notes are on the crystal's structure and ground state.", "In our tests on compounds of Rh, Ir, Pd, Pt or Au with oxygen or a halogen, the gap in r²SCAN+rVV10 was typically 30 to 50% narrower than HSE06's, which may itself be too wide."], "caution": "Some of these results are doubtful; see the notes after them.", "values": {"electron_mass_mₑ": 1.5, "electron_masses_by_direction_mₑ": {"in the ab plane": 1.0, "along c": 20}, "electron_density_of_states_mass_mₑ": 4.5, "effective_density_of_conduction_states_at_300_K_per_cm3": 2.4e+20, "conduction_bottom_at": "L", "distance_to_the_next_conduction_band_eV": 0.28, "hole_mass_mₑ": 3.9, "hole_masses_by_direction_mₑ": {"in the ab plane": 5.1, "along c": 2.6}, "hole_density_of_states_mass_mₑ": 7.3, "effective_density_of_valence_states_at_300_K_per_cm3": 5e+20, "valence_top_at": "M", "distance_to_the_next_valence_band_eV": 0.0}, "structure": {"cell": {"a": 7.434, "c": 6.305}, "sites": [["Cs", "2d", "1/3", "2/3", 0.2502], ["Li", "1a", 0, 0, 0], ["Rh", "1b", 0, 0, 0.5], ["Br", "6i", 0.1592, 0.8408, 0.7291]], "relaxed_in": "r²SCAN+rVV10", "starting_structure": "a calculated one, made by putting other elements into a structure from the Materials Project or the Crystallography Open Database and relaxing it with the learned potential PET-OMat"}, "ground_state": {"method": "r²SCAN+rVV10", "program": "dft", "energy_above_hull_meV_per_atom": 0, "magnetic_order": "none"}, "notes_on_the_results": {"on_the_method": {"known_error": "We have no test on bands as narrow as its holes', whose masses depend strongly on the functional, and whose real carriers often hop as small polarons."}}, "run_times": {"this_property": ["r²SCAN+rVV10 single point with band energies, 2 runs (10 atoms, 36 k-points): 10 s (bands at 23 k-points) and 17 s (bands at 27 k-points) on 4 vCPUs.", "r²SCAN+rVV10 single point with band energies, 4 runs (10 atoms, 36 k-points): from 5 s (bands at 167 k-points) to 8 s (bands at 320 k-points) on 16 vCPUs (AMD EPYC), summing to 26 s.", "BoltzTraP2, band interpolation and Boltzmann transport (10 atoms, 5 bands, 441 irreducible k-points): 10 s on 4 vCPUs (AMD EPYC).", "Together these used 9.4 vCPU-minutes."]}}